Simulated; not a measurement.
{"formula": "In2Nb3S6", "space_group": "R32", "property": "one free layer's structure and bands, and the energy to peel it off the crystal", "method": {"name": "r²SCAN+rVV10", "program": "dft", "known_error": "In our tests its exfoliation energies lay within the wide scatter of measurements for three crystals and 35% under the one measurement for a fourth, and of gapless layers only graphene has been compared, whose work function it put 0.3 eV too low."}, "notes": ["The layer's values leave out spin–orbit coupling.", "The layer was relaxed with about 14 Å of vacuum between its images, keeping its symmetry, and wasn't tested for distortions or unstable vibrations. Its cell is converged to about 0.3% by its stress, with any steps made between relaxations in fixed cells.", "The space group and the ground state are the bulk crystal's, as are the sizes of the errors in the later notes, though their warnings about the method hold for the layer too."], "caution": "Some of these results are doubtful; see the notes after them.", "structure": {"free_layer": {"layer_group_in_its_standard_setting": "p-62m", "cell": {"a": 5.806, "b": 5.806, "gamma": 120.0}, "columns": ["element", "x", "y", "height_Å"], "atoms": [["In", 0.0, 0.0, -3.54], ["In", 0.0, 0.0, 3.54], ["Nb", 0.0, 0.0, 0.0], ["Nb", 0.3333, 0.6667, 0.0], ["Nb", 0.6667, 0.3333, 0.0], ["S", 0.0, 0.3362, -1.555], ["S", 0.3362, 0.0, -1.555], ["S", 0.6638, 0.6638, -1.555], ["S", 0.0, 0.3362, 1.555], ["S", 0.3362, 0.0, 1.555], ["S", 0.6638, 0.6638, 1.555]], "relaxed_in": "r²SCAN+rVV10"}, "bulk_crystal": {"cell": {"a": 5.806, "c": 24.327}, "sites": [["In", "6c", 0, 0, 0.1498], ["Nb", "3a", 0, 0, 0], ["Nb", "6c", 0, 0, 0.3331], ["S", "18f", 0.0009, 0.3356, 0.0639]], "relaxed_in": "r²SCAN+rVV10", "starting_structure": "a calculated one, made by putting other elements into a structure from the Materials Project or the Crystallography Open Database and relaxing it with the learned potential PET-OMat"}}, "values": {"exfoliation_energy_meV_per_Å2": 26.7, "exfoliation_energy_meV_per_atom": 71, "layer_band_gap_eV": 0.0, "layer_states_at_fermi_level_per_eV_per_atom": 0.25, "layer_work_function_eV": 4.31, "layer_magnetic_order": "none", "layer_thickness_between_outermost_nuclei_Å": 7.08, "layer_strain_when_freed_percent": 0.0, "layer_spacing_in_the_crystal_Å": 8.11, "shortest_contact_between_layers_Å": 3.45}, "ground_state": {"method": "r²SCAN+rVV10", "program": "dft", "energy_above_hull_meV_per_atom": 18, "magnetic_order": "none"}, "notes_on_the_results": {"notes": ["The shortest contact between the crystal's layers is In–In, which may be partly a chemical bond, unlike those in the van der Waals crystals of our tests."]}, "run_times": {"this_property": ["r²SCAN+rVV10 single point, 4 runs (11 atoms): from 10 s (100 k-points, spin-polarised, cell with vacuum) to 33 s (800 k-points) on 16 vCPUs (AMD EPYC), summing to 83 s.", "r²SCAN+rVV10 single point, 2 runs (11 atoms, 100 k-points, cell with vacuum): 21 s each on 4 vCPUs (AMD EPYC).", "r²SCAN+rVV10 relaxation in a fixed cell, 2 runs (11 atoms, 100 k-points, cell with vacuum, 4 steps): 11 to 13 s each on 16 vCPUs (AMD EPYC).", "r²SCAN+rVV10 single point with band energies (11 atoms, 100 k-points, bands at 57 k-points, cell with vacuum): 15 s on 16 vCPUs (AMD EPYC).", "Together these used 35 vCPU-minutes."]}}